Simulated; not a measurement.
{"formula": "Fe10O11", "space_group": "P-1", "property": "lattice thermal conductivity", "of": {"temperature_K": 300}, "method": {"name": "the phonons' Boltzmann equation with three-phonon, four-phonon and isotope scattering but none by spins, and wave-like tunnelling between branches, on forces from r²SCAN+U", "program": "The DFT code, phono3py 4.13 and FourPhonon 1.3, with our own scripts for the force constants", "known_error": "Our test against measurement left out runs that failed such a check."}, "notes": ["The forces are those of the antiferromagnetic state that was calculated, at 0 K. Heat that the spins carry is left out, and so is their scattering of phonons. That scattering would lower the lattice's part, above all where the spins are disordered. In our test at 300 K, MnF₂, MnO and MnTe, and NiO and Fe₂O₃ with a U, came out at 0.7 to 1.4 times their measured conductivities, but Cr₂O₃ at 3.4 times.", "This cell is nearly made up of copies of a smaller one, whose branches it folds together, so tunnelling's share isn't settled. In our test, on structures that a learned potential relaxed and with its forces, practically pure MgO, Si and AlN in cells of 16 to 64 atoms got 11 to 25% less conductivity than in their own cells, and up to 22% of it counted as tunnelling, against under 1%.", "An element's sites are numbered in the order in which the structure lists them.", "Wavevectors q are in the reciprocal axes of the conventional cell.", "The remaining notes are on the crystal's structure and ground state.", "In our tests on oxides, the gap in r²SCAN with a U missed measured ones by 0.5 eV on average, and was about as often too wide as too narrow.", "r²SCAN+U can choose the wrong magnetic order, or give one to a crystal that really has none."], "caution": "Some of these results are doubtful; see the notes after them.", "values": {"conductivity_W_per_m_K": null}, "structure": {"cell": {"a": 5.339, "b": 6.699, "c": 6.773, "alpha": 107.16, "beta": 99.28, "gamma": 104.33}, "sites": [["Fe", "2i", 0.0603, 0.6857, 0.9179], ["Fe", "2i", 0.1551, 0.0552, 0.7387], ["Fe", "2i", 0.2255, 0.402, 0.5641], ["Fe", "2i", 0.324, 0.7678, 0.3607], ["Fe", "2i", 0.4115, 0.1606, 0.1838], ["O", "1a", 0, 0, 0], ["O", "2i", 0.0809, 0.3748, 0.8282], ["O", "2i", 0.1752, 0.7235, 0.6535], ["O", "2i", 0.2567, 0.072, 0.4485], ["O", "2i", 0.3288, 0.447, 0.2904], ["O", "2i", 0.4409, 0.8397, 0.0965]], "relaxed_in": "r²SCAN+U (U = 2.5 eV on Fe)", "starting_structure": "a calculated one from the Materials Project"}, "ground_state": {"method": "r²SCAN+U", "program": "dft", "energy_above_hull_meV_per_atom": 51, "magnetic_order": "antiferromagnetic"}, "notes_on_the_results": {"notes": ["Those differ slightly, which adds to the error of any difference between the runs, and can by itself fail a check.", "The conductivity isn't settled, since the fitted force constants miss the cubic forces by 48.9%, where the limit is 25%. That is a failure of the fit, which in a magnet or a metal can come of the electrons changing their state as the atoms move.", "The solution itself came to 4.50 W/(m K), as a mean over directions. That and the figures below may be far off, and count as no values. The force constants were fitted to the forces in 70 randomly displaced supercells, with Born charges found by perturbation theory with PBEsol+U, on the crystal as relaxed in that, with a U of 3.5 eV on Fe.", "By direction, the solution came to 4.64 W/(m K) along a, 4.40 along b and 4.46 along c, and its principal values are 4.21, 4.42 and 4.88. The lowest lies 33° from b.", "The heat capacity is 3.33 MJ/(m³ K). In displacements as large as classical thermal motion's, the cubic forces are 22% of the harmonic ones. The strongest bonds set that figure, which says little of a loosely held atom. Over all the modes, most of which carry little heat, the phonons' widths are on average 3.7% of their frequencies. Four-phonon collisions make 5% of the scattering of those that carry the heat.", "Half of the heat is carried by phonons below 71 cm⁻¹, and nine tenths below 193, in a spectrum that reaches 565. Half is carried by free paths of over 23 nm, in modes that hold 0.71% of the heat capacity. Half is carried by phonons that are faster than 3.2 km/s, and half by those that live longer than 5.9 ps. These medians follow whichever modes still carry the heat, so more scattering can raise them.", "By frequency, 22% of the heat is carried below 50 cm⁻¹, and from there, in steps of 25 cm⁻¹, the shares are 31, 20, 9, 3, 3, 3, 3 and 2%, with 4% above 250. By branch, counted from the lowest at each wavevector, the first 6 carry 31, 22, 26, 2, 1 and 1%, and the other 57 together 17%.", "These are the 8 modes with the largest shares of the heat on this mesh of 343 wavevectors, each with its number of equivalent wavevectors, its frequency, speed and lifetime, and their joint share: branch 3 at q = (0, 0, 1/7), ×2, 51 cm⁻¹, 6.6 km/s, 15 ps, 3.0%; branch 3 at q = (0, 1/7, −1/7), ×2, 58 cm⁻¹, 6.4 km/s, 12 ps, 2.5%; branch 3 at q = (1/7, 0, −1/7), ×2, 69 cm⁻¹, 6.5 km/s, 11 ps, 2.5%; branch 3 at q = (1/7, −1/7, 0), ×2, 69 cm⁻¹, 6.7 km/s, 9.3 ps, 2.4%; branch 2 at q = (1/7, 0, 0), ×2, 34 cm⁻¹, 3.7 km/s, 26 ps, 2.2%; branch 1 at q = (1/7, 0, 0), ×2, 29 cm⁻¹, 3.2 km/s, 30 ps, 1.8%; branch 3 at q = (0, 1/7, 0), ×2, 54 cm⁻¹, 6.8 km/s, 7.9 ps, 1.8%; branch 1 at q = (1/7, −1/7, 0), ×2, 32 cm⁻¹, 3.1 km/s, 30 ps, 1.7%. The modes nearest Γ also stand for the longer waves that the mesh misses, so their shares, and those of the lowest frequencies, depend on the mesh.", "It would be 5% higher without four-phonon scattering, the same with one isotope of each element, and the same by relaxation times. Tunnelling between modes gives 17% of it, or 0.76 W/(m K), which is left out of the shares of the heat above. Our own correction for the longest sound waves, which phono3py's mesh samples poorly, gives 13% of the conductivity. In grains of 100 nm, whose walls scatter every phonon, it is 3.57 W/(m K), or 79% as much. That includes 0.76 W/(m K) of tunnelling, which was calculated again with the walls' scattering added to the modes' widths. Of the heat in those grains, tunnelling aside, half is carried below 83 cm⁻¹ and nine tenths below 212, and the lowest three branches carry 73%. Tunnelling isn't calculated again for the mean values without four-phonon scattering and with one isotope of each element, but is held at 0.76 W/(m K).", "By the fitted force constants, the lowest optical mode at Γ is 129 cm⁻¹, with 92% of its kinetic energy on Fe (29% on Fe2 and 25% on Fe3); and the lowest mode of the waves that double the cell, at q = (0, 1/2, 0), is 76 cm⁻¹, with 80% of its kinetic energy on Fe (28% on Fe2 and 20% on Fe5) and 20% on O. A mode can be low because its atoms are heavy, so these shares needn't show which atom is held most loosely.", "A separate calculation of its harmonic spectrum, by frozen waves, found no imaginary mode at its own wavevectors.", "The remaining notes are on the crystal's structure and ground state.", "Another structure of this formula, one from the Materials Project in space group P-1 too but with its atoms arranged differently, lies 9 meV per atom below the crystal.", "The lowest calculated mixture of competing phases rests on the fitted energy of Fe, with which that metal's compounds are usually off by 0.1 eV for each of its atoms, and seldom by over 0.3. Alloys and other metal-rich compounds of Fe are left out in r²SCAN+U, and one of them might lower the mixture."]}, "run_times": {"this_property": ["Drawing of randomly displaced supercells: 5 s on 4 vCPUs (AMD EPYC).", "r²SCAN+U single point, 69 runs (spin-polarised): from 5.1 min (168 atoms, 4 k-points) to 88 min (210 atoms, 2×2×2 k-mesh) on 16 vCPUs (Intel Xeon), summing to 21 h.", "r²SCAN+U single point (210 atoms, 4 k-points, spin-polarised): 22 min on 32 vCPUs (Intel Xeon).", "r²SCAN+U single point, with its SCF unconverged, 4 runs (spin-polarised): from 43 min (210 atoms, 2 k-points) to 85 min (126 atoms, 2×2×2 k-mesh) on 16 vCPUs (Intel Xeon), summing to 3.6 h.", "r²SCAN+U single point, 4 runs (spin-polarised): from 70 min (126 atoms, 6 k-points) to 3.3 h (126 atoms, 2×2×2 k-mesh) on 32 vCPUs (Intel Xeon), summing to 10 h.", "PBEsol+U single point, 3 runs (42 atoms, spin-polarised): from 33 s (24 k-points) to 44 s (96 k-points) on 16 vCPUs (Intel Xeon), summing to 1.9 min.", "PBEsol+U search for the lowest filling of the orbitals (42 atoms, 8 k-points, spin-polarised, light settings): 47 s on 16 vCPUs (AMD EPYC).", "PBEsol+U relaxation (42 atoms, 48 k-points, spin-polarised, 6 steps): 60 s on 16 vCPUs (Intel Xeon).", "PBEsol+U single point with band energies, 2 runs (42 atoms, 96 k-points, spin-polarised): 31 s (bands at 29 k-points) and 2.0 min (bands at 172 k-points) on 16 vCPUs.", "PBEsol+U DFPT permittivity and Born charges with their ground state (42 atoms, 64 k-points, 64-point k-mesh for the field's response in a reduced basis, spin-polarised): 29 min on 32 vCPUs (Intel Xeon).", "phono3py and FourPhonon, phonon Boltzmann transport with three-phonon scattering and randomly sampled four-phonon processes, after a fit of force constants to given forces (21 atoms, 343 three-phonon q-points): 18 min on 16 vCPUs (AMD EPYC).", "Together these used 761 vCPU-hours."]}}